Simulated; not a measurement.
{"step": "Al(C2H5)3* + TiCpCl3* → Al(C2H5)3Cl* + TiCpCl2*", "abbreviations": {"Cp": "cyclopentadienyl, C5H5"}, "face": "Al₃Ti(110)", "about": "Part of a network of reactions for the thermal atomic layer deposition of Al3Ti on itself. The slab was cut from the crystal at rev-vdW-DF2's lattice (a = 3.833, c = 8.610 Å), and is 8.1 Å thick, with its lowest 57% of atoms held and Al outermost. In rev-vdW-DF2 it had the lowest surface energy of 23 endings of 9 low-index faces that aren't polar, each in its smallest cell, at chemical potentials midway between those of the film's equilibria with its two neighbouring solids. In rev-vdW-DF2's tests of this slab with Cl, CO and an adatom, a finer k-mesh than the energies' moved an energy of adsorption by up to 0.03 eV (1.9%), a wider cell (where the site was the same) by 0.007 eV (0.5%), and more held layers by 0.07 eV (4.5%), where the percentages are of those energies' mean size.", "method": "Plane-wave PAW DFT in our DFT code. rev-vdW-DF2 made the structures and vibrations, from starts that learned potentials proposed, and r²SCAN+rVV10, optB88-vdW and RPBE are single points on those structures. optB88-vdW is close kin to rev-vdW-DF2, so their agreement shows little, and RPBE has no dispersion, so it binds large fragments too weakly. A star marks what is adsorbed. Each fragment is alone in its cell on a clean face, where a film that grows is crowded and rough. Energies are electronic, with no zero-point energy unless they say so. The slab is Al88Ti24, with its lowest 64 atoms held, in a cell of 1.87 nm² by 30 Å, with a dipole correction. Its k-mesh is 2×2 shifted for structures and 2×2 shifted for energies, which are extrapolated from a Gaussian smearing of 0.2 eV. Each energy had a search for lower electronic states. rev-vdW-DF2's also tested for a magnet, and the other methods have spin only where it found one. Wavenumbers are with the slab held still, so by the reduced mass the stretch of a bond to one of its atoms is too low, by up to about half where that atom is much the lighter. Reactants and products are each at their lowest found, and apart, from runs that aren't among those timed here. For a metal complex that any cycle doses, a whole silane, H2, O2, O3 and N2O, that is only among the forms in which it lands from the gas. Atoms count as bonded within 1.22 times the sum of their covalent radii plus 0.1 Å, and hollows of different stacking aren't told apart.", "search": "The learned potential PET-MAD began 36 scans and 80 guesses with the bonds half made, and refined the lowest. DFT tried 1 of the lowest paths, and a lower one may exist. Moves between sites and conformers are taken to be faster than the step. One calculator jumped between all these structures, which is the likely cause of any warning on its trajectory's energy.", "known_errors": ["Against 15 barriers of small molecules on Ru, Rh, Ir and NiAl, derived from measurements (three are those of functionals that match molecular beams, one of them RPBE), the mean absolute error was 0.41 eV (46% of the mean size) in rev-vdW-DF2, 0.50 (55%) in r²SCAN+rVV10, 0.35 (39%) in optB88-vdW and 0.16 (18%) in RPBE. On average rev-vdW-DF2 put the 7 from the gas 0.56 eV (77%) too low, the 5 splittings on the surface 0.29 eV (31%) too low and the 3 recombinations 0.28 eV (22%) too high. In rev-vdW-DF2, 29 differences between them of over 0.2 eV (0.87 on average) were 58% off, and 86% had the right sign. So rev-vdW-DF2 missed our pass mark (0.2 eV and 25%, with differences under 50% off and 85% right in sign). RPBE met it. Trends between faces are barely tested. No measured case had a halogen, a precursor or a large ligand, or was on Mo or a silicide.", "In all 26 whole reactions that were checked against tabulated enthalpies (of metal halides, carbonyls and RuO₄), all four methods put the way from the gaseous precursor to the film too far uphill, by a mean 1.6 to 1.9 eV a molecule (47% to 57% of the mean size). Their spread doesn't show this error, and how it's shared among the steps is unknown.", "A random 162 steps were searched again on PET-MAD alone, about three times as hard and from another seed. In rev-vdW-DF2 its top was over 0.1 eV lower (about 14% of a typical barrier) in 24, and that much higher in 11. Only 10 of the lower ones were converged saddles that lead to the products, and those were at most 0.5 eV lower.", "As a test of the program alone, VASP made r²SCAN+rVV10 single points on the same structures for 1099 steps of smaller fragments without spin. Its barriers differed from our DFT code's by a mean 0.004 eV (0.6% of their mean size), and by at most 0.03."], "outcome": "In DFT a rough band between a minimum of the reactants and one of the products showed no saddle above both, so the top is the highest minimum on it.", "rates": {"about": "By transition-state theory, at kT/h over the highest in free energy of the top and the two sides, with no tunnelling, diffusion or count of equivalent paths. Where two fragments meet, a constant is per site, and is to be multiplied by both coverages. The adsorbate's atoms vibrate harmonically on a rigid slab, with imaginary modes and those under 50 cm⁻¹ raised to that, which understates the entropy of what is loosely bound.", "°C": [200, 300, 400], "backward": {"rev-vdW-DF2_zero_point_change_to_the_top_eV": 0.01, "rev-vdW-DF2_prefactor_over_the_top_at_300_°C_per_s": "1.3e+14", "log10_rate_constant_per_s": {"rev-vdW-DF2": [1.1, 3.5, 5.2], "r²SCAN+rVV10": [-0.1, 2.5, 4.3], "optB88-vdW": [2.0, 4.2, 5.8], "RPBE": [1.8, 4.1, 5.6], "range": [2.1, 1.7, 1.5], "range_without_RPBE": [2.1, 1.7, 1.5]}}}, "in_rev-vdW-DF2": {"apart": {"TiCpCl3*": "Cl to 1 Al (×2)", "Al(C2H5)3Cl*": "C to 1 Al; Cl to 1 Al", "TiCpCl2*": "Ti to 4 Al and 1 Ti; Cl to 1 Al (×2)"}, "along_the_path": {"before": {"eV_against_the_top_on_the_structures_mesh": 0.0, "parting_Ti23–Cl36_Å": 2.67, "forming_Al1–Cl36_Å": 3.75, "bonded": "Ti to 2 Al; Cl to 1 Al (×3)"}, "top": {"eV_against_the_top_on_the_structures_mesh": 0.0, "parting_Ti23–Cl36_Å": 2.67, "forming_Al1–Cl36_Å": 3.75, "bonded": "Ti to 2 Al; Cl to 1 Al (×3)"}, "after": {"eV_against_the_top_on_the_structures_mesh": -0.98, "parting_Ti23–Cl36_Å": 5.72, "forming_Al1–Cl36_Å": 2.17, "bonded": "C to 1 Al; Ti to 4 Al and 1 Ti; Cl to 1 Al (×2)"}}, "at_the_top": {"bonds_to_the_slab_Å": {"Ti23–Al(s)": [3.01, 3.16], "Cl34–Al(s)": [2.35], "Cl35–Al(s)": [2.35], "Cl36–Al(s)": [2.29]}, "own_bonds_Å": {"Al1–C2": 1.98, "C2–C5": 1.54, "Al1–C9": 1.98, "C9–C12": 1.54, "Al1–C16": 1.98, "C16–C19": 1.54, "Ti23–C24": 2.34, "Ti23–C26": 2.38, "C24–C26": 1.42, "Ti23–C28": 2.45, "C26–C28": 1.42, "Ti23–C30": 2.43, "C28–C30": 1.42, "Ti23–C32": 2.36, "C24–C32": 1.42, "C30–C32": 1.42, "Ti23–Cl34": 2.56, "Ti23–Cl35": 2.56, "Ti23–Cl36": 2.67}, "bader_charge_e": -1.43, "bader_charges_e": {"Al1": 2.22, "C2": -0.68, "C5": 0.04, "C9": -0.66, "C12": 0.04, "C16": -0.69, "C19": 0.03, "Ti23": 1.44, "C24": -0.14, "C26": -0.14, "C28": -0.18, "C30": -0.11, "C32": -0.14, "Cl34": -0.79, "Cl35": -0.8, "Cl36": -0.81}, "work_function_eV": {"clean": 4.31, "with_it": 4.2}, "moment_of_the_cell_μB": 0.69, "largest_move_of_a_slab_atom_Å": 0.25, "wavenumbers_cm-1": "23 32 35 38 39 41 48 51 58 65 66 75 79 96 102 104 121 124 134 143 144 169 176 178 181 201 218 219 227 250 253 266 283 298 315 336 468 518 557 585 588 597 623 640 794 807 816 825 832 883 888 893 904 913 922 937 940 984 990 996 1002 1016 1054 1060 1127 1167 1175 1184 1209 1216 1225 1250 1360 1361 1364 1366 1366 1375 1381 1398 1421 1431 1440 1447 1451 1455 1456 1462 2854 2871 2888 2892 2896 2898 2918 2921 2944 2955 2968 2969 2984 2986 2990 3105 3139 3143 3159 3167", "structure_Å": "Al1 0.00 0.00 4.18; C2 -1.65 -0.95 3.62; H3 -2.33 -0.19 3.20; H4 -1.40 -1.59 2.75; C5 -2.39 -1.79 4.68; H6 -2.71 -1.17 5.53; H7 -1.75 -2.59 5.09; H8 -3.29 -2.27 4.28; C9 0.83 -0.29 5.96; H10 1.71 0.36 6.04; H11 0.11 0.10 6.71; C12 1.21 -1.74 6.34; H13 0.34 -2.41 6.31; H14 1.63 -1.80 7.36; H15 1.97 -2.15 5.65; C16 0.71 1.44 3.03; H17 -0.14 2.01 2.61; H18 1.16 0.94 2.14; C19 1.74 2.39 3.67; H20 2.63 1.84 4.02; H21 2.10 3.17 2.97; H22 1.32 2.91 4.54; Ti23 1.48 -5.53 2.23; C24 0.65 -4.93 4.34; H25 1.12 -4.08 4.83; C26 -0.46 -4.88 3.45; H27 -1.00 -3.98 3.15; C28 -0.74 -6.20 3.02; H29 -1.60 -6.52 2.42; C30 0.21 -7.06 3.62; H31 0.26 -8.14 3.48; C32 1.07 -6.28 4.43; H33 1.92 -6.65 5.01; Cl34 3.94 -4.90 2.53; Cl35 2.64 -7.82 2.16; Cl36 1.50 -2.86 2.28; Al(s) -0.52 -6.09 0.05; Al(s) 1.59 -7.83 0.06; Al(s) 4.16 -4.58 0.21; Al(s) 2.04 -2.79 0.06"}}, "notes": ["Al(C2H5)3* has no energy, as it relaxed to Al(C2H5)* + 2 C2H5*.", "TiCpCl3* is taken as it lands from the gas, with no full bond from its Ti to the slab. A form with one may be much lower, and may be the one in which it lands on another face.", "Whatever has over nine atoms other than H is in a wider cell than the rest. Each energy is taken against its own cell's clean slab."], "doubts": ["Some of these results are doubtful; see the notes after them."], "notes_on_the_results": {"doubts": ["TiCpCl3* has a moment in r²SCAN+rVV10 that differs from rev-vdW-DF2's by over 2 μB, so that energy may include the slab's own magnetism.", "TiCpCl2* has a moment in r²SCAN+rVV10 that differs from rev-vdW-DF2's by over 2 μB, so that energy may include the slab's own magnetism."]}, "run_times": ["a search for a fragment's poses with the learned potential PET-MAD (134 atoms): 2,201 s on 16 vCPUs (AMD EPYC).", "a search for a step's saddles with the learned potential PET-MAD (148 atoms): 6,574 s on 16 vCPUs (AMD EPYC).", "rev-vdW-DF2 search for a saddle and its ends in our DFT code, with the learned potential PET-MAD choosing the steps (148 atoms): 3,219 s on 16 vCPUs (AMD EPYC).", "rev-vdW-DF2 relaxation of a slab in our DFT code (112 atoms): 39 s on 16 vCPUs (AMD EPYC).", "rev-vdW-DF2 single point on a slab in our DFT code, with a search for lower electronic states, 3 runs (112 to 148 atoms): 28 to 916 s each on 16 vCPUs (AMD EPYC, Intel Xeon).", "r²SCAN+rVV10 single point on a slab in our DFT code, with a search for lower electronic states, 2 runs (112 to 148 atoms): 76 to 2,818 s each on 16 vCPUs (AMD EPYC, Intel Xeon).", "optB88-vdW single point on a slab in our DFT code, with a search for lower electronic states, 2 runs (112 to 148 atoms): 32 to 436 s each on 16 vCPUs (AMD EPYC, Intel Xeon).", "RPBE single point on a slab in our DFT code, with a search for lower electronic states, 2 runs (112 to 148 atoms): 31 to 156 s each on 16 vCPUs (AMD EPYC).", "rev-vdW-DF2 force constants of an adsorbate by finite differences in our DFT code, 6 runs (148 atoms): 1,377 to 4,462 s each on 16 vCPUs (AMD EPYC, Intel Xeon)."]}